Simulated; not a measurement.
{"material": "amorphous Fe₆₂B₂₆Co₁₂", "nominal_atomic_percent": {"B": 26.0, "Co": 12.0, "Fe": 62.0}, "how_its_cells_were_made": "The learned potential PET-OMat-S 1.0 cooled 4 melts of about 100 atoms (starting temperature 2600 to 2800 K) at 71 to 78 K/ps, with its pressure corrected to DFT's, to 45% of their starting temperature, and then to 300 K in a few ps. VASP, in r²SCAN at one k-point, with collinear spin from a ferromagnetic start, then relaxed each glass's atoms and volume at 0 K. So fast a quench leaves more disorder than a real glass has, and the composition may really crystallise or unmix.", "cell": "Number 3 of 4. One cell's values scatter about the glass's.", "atoms_in_the_cell": {"B": 26, "Co": 12, "Fe": 62}, "structure": {"method": "A learned potential's quench, relaxed in r²SCAN by VASP.", "cubic_cell_side_angstrom": 10.006, "positions_angstrom": {"B": [[9.73, 2.98, 5.65], [5.03, 5.73, 0.52], [4.97, 9.62, 0.84], [6.46, 1.97, 9.59], [6.56, 7.09, 2.62], [1.48, 4.29, 8.74], [2.02, 9.36, 3.32], [0.97, 0.35, 0.33], [8.17, 4.37, 0.9], [6.76, 8.09, 6.04], [4.93, 9.63, 4.55], [2.44, 1.2, 9.75], [3.58, 4.89, 1.26], [7.96, 5.5, 7.93], [5.59, 6.71, 6.08], [6.09, 5.42, 1.88], [3.04, 8.1, 8.51], [4.27, 3.47, 6.67], [9.44, 5.78, 1.2], [3.76, 1.89, 2.77], [9.6, 6.66, 5.24], [6.94, 1.68, 6.37], [0.49, 7.45, 6.66], [7.29, 8.26, 9.45], [9.23, 9.68, 7.75], [7.32, 1.23, 2.59]], "Co": [[0.42, 9.13, 2.0], [5.67, 7.75, 4.33], [5.88, 3.32, 5.3], [5.44, 1.48, 3.88], [0.29, 6.29, 3.07], [7.96, 5.68, 2.41], [4.8, 8.74, 6.41], [5.8, 2.61, 7.82], [0.11, 3.11, 7.74], [3.41, 2.82, 0.74], [6.54, 7.25, 7.87], [0.57, 7.3, 0.42]], "Fe": [[8.28, 1.54, 8.5], [2.99, 0.13, 7.72], [0.67, 1.48, 4.14], [9.0, 7.39, 8.38], [5.76, 7.69, 0.78], [5.88, 4.93, 7.27], [1.65, 6.18, 5.38], [8.73, 9.81, 3.58], [9.73, 3.85, 2.29], [4.63, 3.88, 2.86], [4.96, 8.79, 8.87], [7.19, 5.97, 9.9], [6.26, 5.41, 4.16], [5.69, 3.78, 0.4], [3.32, 6.83, 0.11], [4.05, 6.52, 7.58], [0.85, 9.73, 6.27], [1.06, 8.68, 8.55], [8.79, 4.73, 4.47], [2.97, 0.33, 4.84], [9.89, 5.28, 6.87], [1.09, 4.0, 4.61], [2.89, 2.57, 8.2], [4.45, 6.58, 2.49], [0.72, 1.0, 8.35], [4.7, 1.21, 6.35], [0.89, 2.68, 0.13], [8.97, 1.13, 6.22], [2.15, 0.86, 1.96], [8.73, 8.55, 6.11], [9.12, 9.54, 9.81], [2.42, 4.44, 6.81], [3.7, 4.64, 9.09], [2.05, 3.13, 2.55], [9.71, 1.39, 1.92], [3.37, 2.93, 4.72], [8.36, 7.89, 1.39], [6.89, 9.95, 5.14], [2.92, 9.2, 0.3], [6.42, 9.29, 2.64], [2.18, 7.56, 2.18], [7.64, 3.74, 8.95], [4.59, 1.1, 9.35], [0.71, 8.29, 4.42], [6.98, 3.44, 2.66], [1.53, 5.09, 0.79], [7.7, 6.17, 6.06], [6.95, 0.07, 0.4], [7.97, 2.33, 0.84], [1.68, 2.01, 6.23], [2.49, 8.09, 6.52], [8.09, 2.24, 4.33], [9.6, 5.05, 9.33], [2.57, 5.32, 3.21], [7.01, 9.73, 7.65], [4.11, 5.31, 5.25], [1.61, 6.35, 8.28], [7.93, 3.56, 6.59], [5.44, 1.57, 1.54], [3.32, 7.84, 4.31], [4.03, 9.59, 2.64], [8.11, 7.54, 4.03]]}}, "density": {"method": "The volume that VASP's r²SCAN gave after the learned potential's quench.", "known_error": "Against 31 measured amorphous metals it was 3% high on average, and its root-mean-square error in a change was 9%.", "g_per_cm3": 7.38}}